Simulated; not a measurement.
{"formula": "V4OF11", "space_group": "P1", "property": "magnetic ordering temperature, exchange couplings and magnons", "method": {"name": "r²SCAN+U (U = 1 eV on V) fit to collinear orders' energies, with a classical Monte Carlo", "program": "The DFT code and UppASD 6.0.2", "known_error": "On oxides and fluorides with a U it was mostly too low, and came within a quarter of the measured ordering temperature for 7 of 9 in our first test but only 1 of 11 in a second, where it gave 0.1 to 2 times the measured one, and it was far too high for a ferromagnetic iodide."}, "notes": ["The Curie–Weiss temperature is much rougher than an ordering temperature, and can have the wrong sign where couplings compete.", "A coupling's neighbours are the number of such pairs that an atom of its first site has, on average.", "With a U the couplings and magnons may still be too strong. Classical spins order too low, which can hide that in the temperature.", "An element's sites are numbered as they come in the structure.", "The remaining notes are on the crystal's structure and ground state.", "In our tests on five chlorides and bromides, the gap in r²SCAN with a U was up to 1.5 eV too narrow. We have tested no fluoride, whose gap may be several eV too narrow.", "r²SCAN+U can choose the wrong magnetic order, or give one to a crystal that really has none."], "caution": "Some of these results are doubtful; see the notes after them.", "values": {"curie_temperature_K": 16, "mean_field_temperature_K": 232, "curie_weiss_temperature_K": 109, "model_keeps_the_order": true, "magnon_bandwidth_meV": 181, "mean_spins_with_what_they_induce_μB": {"V1": 1.0, "V2": 2.0, "V3": 2.0, "V4": 2.0}, "chief_couplings": [{"pair": "V1–V2", "distance_Å": 3.48, "neighbours": 1, "J_meV": 59.7}, {"pair": "V3–V4", "distance_Å": 3.69, "neighbours": 1, "J_meV": 4.4}, {"pair": "V3–V4", "distance_Å": 3.69, "neighbours": 1, "J_meV": 3.9}, {"pair": "V3–V4", "distance_Å": 3.69, "neighbours": 1, "J_meV": 3.4}, {"pair": "V2–V3", "distance_Å": 3.72, "neighbours": 1, "J_meV": 4.4}]}, "structure": {"cell": {"a": 5.091, "b": 5.315, "c": 8.866, "alpha": 73.92, "beta": 90.13, "gamma": 61.97}, "sites": [["V", "1a", 0, 0, 0], ["V", "1a", 0.2309, 0.4731, 0.7569], ["V", "1a", 0.4855, 0.9817, 0.499], ["V", "1a", 0.739, 0.4852, 0.2492], ["O", "1a", 0.1377, 0.2233, 0.9256], ["F", "1a", 0.1796, 0.2208, 0.3182], ["F", "1a", 0.2154, 0.7208, 0.8818], ["F", "1a", 0.2434, 0.2377, 0.6271], ["F", "1a", 0.2955, 0.7344, 0.1842], ["F", "1a", 0.3201, 0.724, 0.5735], ["F", "1a", 0.6537, 0.2205, 0.8275], ["F", "1a", 0.6703, 0.2296, 0.4288], ["F", "1a", 0.7368, 0.7207, 0.376], ["F", "1a", 0.7437, 0.2311, 0.128], ["F", "1a", 0.8066, 0.7365, 0.0716], ["F", "1a", 0.8075, 0.7402, 0.6792]], "relaxed_in": "r²SCAN+U (U = 1 eV on V)", "starting_structure": "a calculated one from the Materials Project"}, "ground_state": {"method": "r²SCAN+U", "program": "dft", "energy_above_hull_meV_per_atom": 0, "magnetic_order": "ferromagnetic"}, "notes_on_the_results": {"notes": ["The couplings are from the energies of collinear orders, with the relaxed crystal held. 25 runs were made, in cells of up to 32 atoms, of which 5 are left out, for moments that changed their sizes or directions. The k-meshes have 24 to 60 points.", "They are fitted to E = −Σ J e·e over pairs of unit vectors, so a positive J favours parallel spins. There are 7 couplings, out to 3.7 Å, which take in those of longer bonds. Of the couplings, 2 are too small to tell from none, and taken as none. The fit has no separate term for one bond within that reach, at 3.72 Å, so its coupling is either missing or taken in by others. The fit misses the energies by 1.1 meV per spin, where those energies span 38 meV per spin. So large a misfit could hide weak couplings that matter, so the results are rough.", "All of one atom's couplings add up to: V1 +59.7, V2 +64.1, V3 +16.1, V4 +11.7 meV.", "In the model this order is stable against every small turn, so no spiral, canting or other order lies lower.", "In one direction its order has next to no stiffness, since its layers or chains are hardly coupled or since couplings cancel, and a lone layer or chain of such spins never quite orders. So the Monte Carlo's figure is only an estimate: the temperature at which the order spreads across the finite sample that was simulated, or across one of its layers. Whether and where the real crystal orders would depend on its anisotropy and on quantum fluctuations, which are left out.", "The magnons are from linear spin-wave theory without anisotropy, and some spins twist almost freely, at least in one direction, so no stiffness is given for the long waves.", "With the same couplings, quantum spins that all had one S would have mean-field and Curie–Weiss temperatures (S + 1)/S times as large as these classical ones. But the model's moments differ in size, and if the real spins do too, no such factor holds."]}, "run_times": {"this_property": ["r²SCAN+U single point, 25 runs (spin-polarised): from 13 s (16 atoms, 60 k-points) to 52 s (32 atoms, 30 k-points) on 16 vCPUs, summing to 11 min.", "UppASD, classical Heisenberg Monte Carlo temperature scan with the model's ground state and spin waves (4 spins and 5 couplings per cell, supercells of some thousands of spins): 31 s on 16 vCPUs (AMD EPYC).", "Together these used 3.0 vCPU-hours."]}}